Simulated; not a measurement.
{"formula": "In2SnSe4", "space_group": "C2/m", "property": "Mössbauer parameters", "of": {"nucleus": "119Sn"}, "method": {"name": "r²SCAN+rVV10", "program": "dft", "known_error": "In our tests its isomer shifts missed 27 measured ones by 0.12 mm/s on average, and its splittings were typically a quarter off, and too large for tin(II)."}, "notes": ["The parameters are for atoms at rest. Velocities are for the γ ray of 23.87 keV. The splitting has the sign of eQVzz, for the excited level's tabulated quadrupole moment Q of −132 mb (Stone, IAEA, INDC(NDS)-0833, 2021).", "The isomer shift is against CaSnO₃ or SnO₂, from the density at the nucleus by a straight line that is fitted to the measured shifts of 27 sites. How well it ranks similar crystals hasn't been tested.", "Spin–orbit coupling is left out, which can move the gradients at and beside In and Sn. In our tests it moved some heavy elements' by next to nothing, and Bi's in Bi₂Se₃ by over half."], "caution": "The crystal's structure or ground state is in some doubt; see the notes after the results.", "values": {"sites": {"Sn": {"isomer_shift_mm_per_s": 3.8, "quadrupole_splitting_mm_per_s": -0.27, "Vzz_1e21_V_per_m2": 3.19, "asymmetry": 0.48, "Vzz_axis": "at 28° to its shortest bond (to Se)"}}}, "structure": {"cell": {"a": 14.916, "b": 4.05, "c": 6.808, "beta": 113.47}, "sites": [["In", "4i", 0.2659, 0, 0.2827], ["Sn", "2a", 0, 0, 0], ["Se", "4i", 0.1302, 0, 0.4623], ["Se", "4i", 0.3563, 0, 0.0085]], "relaxed_in": "r²SCAN+rVV10", "starting_structure": "a calculated one from the Alexandria database"}, "ground_state": {"method": "r²SCAN+rVV10", "program": "dft", "energy_above_hull_meV_per_atom": 38, "magnetic_order": "none"}, "notes_on_the_results": {"notes": ["By Löwdin's projections, Sn's valence shell holds 1.87 s and 1.67 p electrons, of which the p orbital along the axis of Vzz holds 0.54 electrons, and the two across it 0.56 each on average. These counts move charge from anions to cations, so they compare only between sites with like neighbours, and to about 0.03 electron. In our tests an imbalance of under 0.2 electron followed the gradient poorly. In a few test crystals an s electron was worth about +3.6 mm/s of shift, and a p electron −0.4.", "The remaining notes are on the crystal's structure and ground state.", "The ground state's bands, in r²SCAN+rVV10, touch or overlap only slightly, and that functional can close a real gap."]}, "run_times": {"this_property": ["r²SCAN+rVV10 single point with electric field gradients, 2 runs (7 atoms): 16 s (1,024 k-points) and 26 s (2,160 k-points) on 16 vCPUs (AMD EPYC).", "r²SCAN+rVV10 single point (7 atoms, 480 k-points): 14 s on 16 vCPUs (AMD EPYC).", "Together these used 15 vCPU-minutes."]}}